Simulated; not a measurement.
{"formula": "Yb3Pd4", "space_group": "R-3", "property": "plasma frequency and Fermi velocity", "method": {"name": "r²SCAN", "program": "The DFT code and BoltzTraP2 26.3.1", "known_error": "In our tests on 28 metals, its plasma frequencies missed the measured ones by 13% in the median and were mostly too high, most of all in the magnets Fe and FeSn, at 1.7 and 2.6 times the measured."}, "notes": ["BoltzTraP2 interpolated the bands from 402 irreducible k-points. The sums over the Fermi surface are at 300 K, without spin–orbit coupling. The plasma frequency is Drude's, unscreened. All electrons are taken to have one mean free path λ, which isn't calculated. Correlations that make electrons heavier are left out.", "These are the figures of the magnetic order that is given, and can change much with that order.", "The remaining notes are on the crystal's structure and ground state.", "r²SCAN binds trivalent Yb too weakly, by about 0.6 eV for each Yb atom beyond its usual error, and divalent YbCl₂ by 0.4, in our tests against measurement. It also puts Yb's filled 4f levels too high, which narrows the gap of a compound of divalent Yb or closes it.", "r²SCAN can give a metal moments that are too large, or that the real one lacks, and can choose the wrong order."], "caution": "The crystal's structure or ground state is in some doubt; see the notes after the results.", "values": {"plasma_frequency_eV": 2.62, "rms_fermi_velocity_1e5_m_per_s": 1.36, "resistivity_times_mean_free_path_1e-16_ohm_m2": 22.7, "lowest_plasma_frequency_eV": 2.47, "highest_plasma_frequency_eV": 2.69, "resistivity_times_mean_free_path_along_best_axis_1e-16_ohm_m2": 22.2, "resistivity_times_mean_free_path_along_worst_axis_1e-16_ohm_m2": 24.0, "spin_polarisation_of_current_percent": 74}, "structure": {"cell": {"a": 13.056, "c": 5.71}, "sites": [["Yb", "18f", 0.0414, 0.2102, 0.2359], ["Pd", "3a", 0, 0, 0], ["Pd", "3b", 0, 0, 0.5], ["Pd", "18f", 0.0512, 0.2681, 0.7198]], "relaxed_in": "r²SCAN", "starting_structure": "a calculated one from the Materials Project"}, "ground_state": {"method": "r²SCAN", "program": "dft", "energy_above_hull_meV_per_atom": 9, "magnetic_order": "ferromagnetic", "kind_of_order_is_decided_in_this_method": false}, "notes_on_the_results": {"notes": ["The plasma frequency is 2.69 eV in the ab plane and 2.47 along c, with a root mean square of 2.62.", "The resistivity times λ is 22.2 × 10⁻¹⁶ Ω m² in the ab plane and 24.0 along c, with a harmonic mean of 22.7.", "The mean plasma frequency is 2.45 eV for the majority spin and 0.95 eV for the minority spin, which add in squares. In these sums the two spins have 0.18 and 2.66 states per eV and atom, with root-mean-square velocities of 5.05 and 0.51 × 10⁵ m/s. With one relaxation time, the current's spin polarisation is 74%, in favour of the majority spin.", "The remaining notes are on the crystal's structure and ground state.", "The magnetic order is undecided, since the lowest states are too close to rank with confidence.", "Spin–orbit coupling takes the ground state's density of states at the Fermi level from 2.14 to 2.57 per eV per atom. So large a change may come from a sharp peak, and is then unreliable.", "Spin–orbit coupling takes the ground state's largest spin moment from 0.39 to 0.27 μB."]}, "run_times": {"this_property": ["r²SCAN single point with band energies, 8 runs (14 atoms, 320 k-points, spin-polarised): from 49 s (bands at 58 k-points) to 98 s (bands at 160 k-points) on 16 vCPUs (AMD EPYC), summing to 10 min.", "BoltzTraP2, band interpolation and Boltzmann transport, 3 runs (14 atoms, 32 bands): from 14 s (58 irreducible k-points) to 17 s (402 irreducible k-points) on 4 vCPUs (AMD EPYC), summing to 46 s.", "Together these used 2.8 vCPU-hours."]}}